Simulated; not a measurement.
{"formula": "Na3PaGe2Te6", "space_group": "C2/m", "property": "effective masses", "method": {"name": "r²SCAN+rVV10 without spin–orbit coupling or phonons, as the bare bands' conductivity masses, averaged over each edge's carriers at 300 K", "program": "The DFT code and BoltzTraP2 26.3.1"}, "notes": ["A carrier's mass is the harmonic mean over directions.", "The distance to the next band is the least at one k-point, among the states within 0.1 eV of the edge.", "A density-of-states mass gives the effective density of states at 300 K, and can lie under the conductivity mass where a band isn't parabolic.", "Values are capped at 50 mₑ. A heavier mass is only rough, and the interpolation's noise can make it far too light.", "In reality an actinide's 5f bands are much changed by spin–orbit coupling and by correlation, which are left out, so the figures for any edge that is made of them are only a rough guide.", "Coordinates of k are in the reciprocal axes of the conventional cell.", "The remaining notes are on the crystal's structure and ground state.", "Few compounds of Pa have been made, so a missing competing phase is likelier than usual.", "Without spin–orbit coupling, a narrow gap in r²SCAN+rVV10 of a compound of Sb, Te, Hg or Tl can be too wide as well as too narrow.", "With spin–orbit coupling a gap in r²SCAN+rVV10 is usually too narrow, so it needn't be nearer the real one than the gap without."], "caution": "Some of these results are doubtful; see the notes after them.", "structure": {"cell": {"a": 7.56, "b": 13.095, "c": 7.688, "beta": 109.1}, "sites": [["Na", "2a", 0, 0, 0], ["Na", "4g", 0, 0.3317, 0], ["Pa", "2d", 0, 0.5, 0.5], ["Ge", "4h", 0, 0.1663, 0.5], ["Te", "4i", 0.2417, 0, 0.7252], ["Te", "8j", 0.2416, 0.3333, 0.7251]], "relaxed_in": "r²SCAN+rVV10", "starting_structure": "a calculated one from the Alexandria database"}, "values": {"electron_mass_mₑ": 44, "electron_masses_by_direction_mₑ": {"along a": 31, "along b": 32, "normal to the ab plane": "over 50"}, "electron_density_of_states_mass_mₑ": 22, "effective_density_of_conduction_states_at_300_K_per_cm3": 2.6e+21, "conduction_bottom_at": "zone-boundary point k = (0, 1, 0.5)", "distance_to_the_next_conduction_band_eV": 0.04, "hole_mass_mₑ": 0.66, "hole_masses_by_direction_mₑ": {"at 2° from a": 0.42, "along b": 0.58, "at 2° from the normal to the ab plane": 2.3}, "hole_density_of_states_mass_mₑ": 2.2, "effective_density_of_valence_states_at_300_K_per_cm3": 8.4e+19, "valence_top_at": "zone-boundary point k = (0, 1, 0)", "distance_to_the_next_valence_band_eV": 0.23}, "ground_state": {"method": "r²SCAN+rVV10", "program": "dft", "energy_above_hull_meV_per_atom": 17, "magnetic_order": "none"}, "notes_on_the_results": {"notes": ["Electrons, whose edge lies at the zone-boundary point k = (0, 1, 0.5): 30.9 mₑ along a, 32.0 along b and 240 normal to the ab plane, with a harmonic mean of 44.3. Their density-of-states mass, with all bands and valleys, is 21.8 mₑ. At the edge's own wavevector, the next band lies 0.05 eV higher. Among the states within 0.1 eV of the edge, that vertical distance falls to about 0.04 eV.", "A check of the slopes at some points suggests that the interpolation makes the electrons about 8% too heavy."], "on_the_method": {"known_error": "We have no test on bands as narrow as its electrons', whose masses depend strongly on the functional, and whose real carriers often hop as small polarons."}}, "run_times": {"this_property": ["r²SCAN+rVV10 single point with band energies, 6 runs (12 atoms, 3×3×3 k-mesh): from 11 s (bands at 53 k-points) to 35 s (bands at 296 k-points) on 16 vCPUs (Intel Xeon), summing to 2.2 min.", "BoltzTraP2, band interpolation and Boltzmann transport (12 atoms, 9 bands, 759 irreducible k-points): 32 s on 4 vCPUs (AMD EPYC).", "Together these used 38 vCPU-minutes."]}}